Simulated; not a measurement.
{"formula": "LaFeGe3", "space_group": "I4mm", "property": "optical response and colour of a metal", "method": {"name": "r²SCAN", "program": "dft", "known_error": "In our tests on 21 metals, its reflectance near 633 nm missed the measured one by 4 percentage points in the median, but by 19 to 28 in copper, TiN and AuAl₂, and in an earlier test by 38 in VN."}, "notes": ["The spectrum is that of independent particles, without local fields or spin–orbit coupling. The free electrons' damping isn't calculated, but taken as 0.1 eV. The transitions between bands are smeared by 0.1 eV, and their lifetimes, which would smooth peaks and dips, are left out.", "A reflectance is a flat surface's at normal incidence, and the colour is that of its mirror reflection in daylight. They and ε are means over polarisations. The film is free-standing and has that mean ε, and the sunlight is AM1.5G. The sphere is far smaller than the wavelength, and a value for a range is a mean over photon energy. The dip is the lowest clear local minimum from 390 to 750 nm, and its place is only rough.", "These are the figures of the magnetic order that is given, and can change much with that order. The plasma energy and colour can be far off if the moments are false. r²SCAN misplaces the f levels of La, so the transitions from or to them are unreliable.", "The lowest plasmon is taken as the first energy at which ε₁ rises through zero with an ε₂ under 2, or under 5 if that zero is sharp. The strongest peak of energy loss can lie far higher. Over 8 eV ε₁ often grazes zero, so the plasmon can be many eV wide, and another zero could have counted. Its energy hasn't been tested against measurement.", "The remaining notes are on the crystal's structure and ground state.", "r²SCAN puts the magnetic metals Cr, Fe and Co too low in energy beside many of their compounds, so one that has been made can seem unstable, most of all where that element is among its competing phases.", "r²SCAN can give a metal moments that are too large, or that the real one lacks, and can choose the wrong order."], "values": {"unscreened_plasma_energy_of_free_electrons_eV": 3.35, "polarisation_of_plasmon_and_onset": "none, as they are those of the mean ε", "lowest_plasmon_eV": 15.62, "interband_onset_eV": null, "reflectance_percent": {"450 nm": 53, "550 nm": 55, "633 nm": 53, "650 nm": 53}, "permittivity_at_633_nm": {"ε1": 5.4, "ε2": 23}, "dip_in_reflectance": {"wavelength_nm": 400, "reflectance_percent": 48}, "interband_ε2": {"0.5 eV": 41, "0.75 eV": 28, "1 eV": 34, "1.25 eV": 31, "1.5 eV": 28, "2 eV": 23, "3 eV": 15, "5 eV": 11}, "colour_CIELAB": {"L*": 79, "a*": -2, "b*": 1, "C*": 3}, "sunlight_absorbed_by_an_opaque_piece_percent": 44, "daylight_through_a_10_nm_film_percent": 18, "width_of_hyperbolic_range_eV": 0.0, "absorption_of_a_small_sphere_in_water_um2_per_um3": {"400 to 700 nm": 12, "700 to 1350 nm": 4.1}, "mean_interband_ε2_from_800_to_2500_nm": 32}, "structure": {"cell": {"a": 4.404, "c": 9.913}, "sites": [["La", "2a", 0, 0, 0], ["Fe", "2a", 0, 0, 0.33], ["Ge", "2a", 0, 0, 0.5633], ["Ge", "4b", 0, 0.5, 0.2404]], "relaxed_in": "r²SCAN", "starting_structure": "a measured one from the Crystallography Open Database"}, "ground_state": {"method": "r²SCAN", "program": "dft", "energy_above_hull_meV_per_atom": 32, "magnetic_order": "ferromagnetic"}, "notes_on_the_results": {"notes": ["The free electrons' plasma energy is 3.35 eV (3.3 across c and 3.4 along c). The mean ε₁ first rises through zero at 0.62 eV, but with an ε₂ of 40 that is too damped to count as a plasmon. The lowest zero that is sharp, or has little loss, is the plasmon at 15.62 eV.", "Up to 8 eV, the mean ε₂ of the transitions between bands has a local peak of 37 at 1.1 eV. It is already over 1 at 0.3 eV, the lowest energy that is looked at, so no onset is given. A clear window, in which it stays under 1 just above the plasmon, is looked for only where the plasmon lies under 5 eV.", "The absorption of a small sphere of it in water has no strong, clear peak between 0.5 and 5 eV, but rises to 47 μm² per μm³ by 5 eV. The sphere's plasmon needs ε₁ near −3.5 and a small ε₂.", "From 2.22 eV to 2.70 eV, ε₁ is negative for one polarisation and positive for another, and that is the widest of several such stretches. But to count as hyperbolic it has to be larger in size than ε₂ in both, and no such range is 0.05 eV wide. Within that stretch it comes nearest at 2.39 eV, where ε is 3.6 + 25i across c and −3.1 + 21i along c."]}, "run_times": {"this_property": ["r²SCAN single point with independent-particle optics (5 atoms, 1,024 k-points, 46 empty bands, spin-polarised): 12 min on 4 vCPUs (AMD EPYC)."]}}